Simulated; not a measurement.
{"material": "amorphous Fe₆₉Zr₁₉Sc₁₂", "nominal_atomic_percent": {"Fe": 69.0, "Sc": 12.0, "Zr": 19.0}, "how_its_cells_were_made": "The learned potential PET-OMat-S 1.0 cooled 4 melts of about 100 atoms (starting temperature 1600 to 1700 K) at 13 to 14 K/ps, with its pressure corrected to DFT's, to 45% of their starting temperature, and then to 300 K in a few ps. VASP, in r²SCAN at one k-point, with collinear spin from a ferromagnetic start, then relaxed each glass's atoms and volume at 0 K. So fast a quench leaves more disorder than a real glass has, and the composition may really crystallise or unmix.", "cell": "Number 4 of 4. One cell's values scatter about the glass's.", "atoms_in_the_cell": {"Fe": 69, "Sc": 12, "Zr": 19}, "structure": {"method": "A learned potential's quench, relaxed in r²SCAN by VASP.", "cubic_cell_side_angstrom": 11.51, "positions_angstrom": {"Fe": [[11.38, 5.74, 9.08], [8.77, 9.01, 10.2], [8.85, 1.47, 1.78], [1.87, 2.36, 0.5], [9.55, 3.08, 3.96], [7.88, 2.83, 11.42], [8.64, 5.55, 3.17], [3.38, 4.13, 1.19], [4.6, 1.74, 8.49], [1.34, 4.54, 2.57], [7.23, 5.25, 1.2], [8.47, 6.91, 5.17], [9.02, 6.71, 9.27], [3.59, 3.0, 10.36], [2.53, 0.04, 1.74], [10.75, 8.18, 5.77], [4.78, 2.41, 5.17], [8.7, 4.56, 5.81], [1.83, 9.33, 10.74], [0.53, 11.2, 8.98], [2.14, 4.86, 8.7], [9.95, 6.3, 7.13], [5.76, 7.27, 0.39], [9.74, 11.06, 2.91], [5.65, 3.52, 0.38], [5.24, 3.07, 2.77], [1.07, 0.23, 11.31], [4.13, 6.54, 5.74], [2.75, 8.99, 8.44], [0.26, 6.51, 1.89], [7.26, 10.69, 2.33], [2.0, 7.08, 9.82], [5.09, 5.58, 1.96], [11.41, 9.92, 4.26], [3.09, 9.79, 3.51], [4.77, 0.46, 3.02], [5.32, 8.43, 7.7], [4.1, 1.62, 0.9], [7.99, 11.48, 11.33], [4.25, 8.49, 10.24], [4.09, 0.01, 5.24], [5.71, 1.28, 10.67], [4.02, 10.85, 7.52], [0.05, 7.61, 11.27], [10.78, 10.22, 10.97], [6.94, 9.29, 0.14], [5.99, 1.0, 6.79], [3.53, 5.14, 3.63], [6.16, 10.23, 6.28], [6.65, 3.28, 6.94], [4.43, 7.55, 3.51], [7.27, 5.25, 10.38], [3.84, 6.74, 8.11], [6.01, 3.51, 9.37], [7.6, 3.38, 2.52], [3.91, 8.94, 5.76], [1.68, 0.13, 4.06], [10.48, 1.23, 7.89], [9.15, 9.67, 1.11], [6.21, 7.9, 5.45], [9.4, 10.91, 9.03], [6.48, 1.31, 1.45], [6.69, 7.6, 9.71], [10.43, 10.38, 6.85], [8.75, 2.29, 6.47], [8.27, 11.46, 6.88], [5.57, 9.89, 3.97], [0.49, 2.95, 4.39], [2.03, 4.48, 5.32]], "Sc": [[8.95, 6.93, 0.29], [10.1, 4.12, 1.4], [4.68, 10.0, 1.13], [10.27, 1.48, 10.75], [2.29, 1.62, 6.57], [6.24, 5.01, 4.52], [8.25, 8.65, 7.47], [1.17, 2.42, 9.34], [8.44, 9.77, 4.76], [1.16, 4.88, 11.26], [7.7, 1.55, 8.95], [10.62, 0.85, 5.19]], "Zr": [[4.1, 4.15, 7.16], [7.17, 1.26, 4.32], [1.74, 7.48, 4.04], [1.42, 6.69, 6.95], [10.06, 7.94, 3.01], [11.35, 3.73, 6.88], [2.88, 7.15, 1.11], [2.81, 2.39, 3.34], [4.46, 5.56, 10.35], [3.24, 0.02, 10.05], [11.19, 8.57, 8.74], [6.96, 7.82, 2.7], [6.27, 10.42, 9.19], [0.03, 1.31, 2.17], [10.97, 5.49, 4.5], [1.53, 10.04, 6.32], [6.79, 5.9, 7.57], [9.19, 4.07, 8.96], [0.78, 9.58, 1.72]]}}, "density": {"method": "The volume that VASP's r²SCAN gave after the learned potential's quench.", "known_error": "Against 31 measured amorphous metals it was 3% high on average, and its root-mean-square error in a change was 9%.", "g_per_cm3": 6.67}}